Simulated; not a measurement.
{"fragment": "Al(CH3)2", "formula": "AlC2H6", "covered_by": "Cl*, 6 in the cell, or 5.9 a nm²", "face": "RhAl(110)", "about": "Part of a network of reactions for the thermal atomic layer deposition of RhAl on itself. The slab was cut from the crystal at rev-vdW-DF2's lattice (a = 2.990 Å), and is 6.4 Å thick, with its lowest 50% of atoms held and Al and Rh outermost. In rev-vdW-DF2 it had the lowest surface energy of 8 endings of 5 low-index faces that aren't polar, each in its smallest cell, at chemical potentials midway between those of the film's equilibria with its two neighbouring solids. In rev-vdW-DF2's tests of this slab with Cl, CO and an adatom, a finer k-mesh than the energies' moved an energy of adsorption by up to 0.04 eV (2.3%), a wider cell (where the site was the same) by 0.009 eV (0.5%), and more held layers by 0.06 eV (3.7%), where the percentages are of those energies' mean size.", "method": "Plane-wave PAW DFT in our DFT code. rev-vdW-DF2 made the structures and vibrations, from starts that learned potentials proposed, and r²SCAN+rVV10, optB88-vdW and RPBE are single points on those structures. optB88-vdW is close kin to rev-vdW-DF2, so their agreement shows little. RPBE has no dispersion, so it binds large fragments too weakly, to the slab and to each other. A star marks what is adsorbed. Energies are electronic, with no zero-point energy unless they say so. PET-MAD ran with D3 dispersion. The slab is Al32Rh32, with its lowest 32 atoms held, in a cell of 1.01 nm² by 25 Å, with a dipole correction. Its k-mesh is 2×2 shifted for structures and 3×3 for energies, which are extrapolated from a Gaussian smearing of 0.2 eV. Each energy had a search for lower electronic states. rev-vdW-DF2's also tested for a magnet, and the other methods have spin only where it found one. In a bond or a structure the slab's atoms are marked (s) and the layer's (l), and z is from the slab's highest atom under the layer alone. Atoms count as bonded within 1.22 times the sum of their covalent radii plus 0.1 Å, and hollows of different stacking aren't told apart. Wavenumbers are with the slab held still, so by the reduced mass the stretch of a bond to one of its atoms is too low, by up to about half where that atom is much the lighter. The layer is held still too, so the stretch of a heavy atom's bond to one of its light atoms can be several times too low. The layer's copies are spectators, and whatever the equation names is added to them. Every structure has that same count, which stay whole on the slab but are arranged anew, and its energy is taken against the layer alone, as its own search arranged it, which needn't be the lowest way. What is added can squeeze the spectators into the rest of a small cell, which can cost more than on a wide face at this coverage. Only a metal atom that is added, bare or in a complex, may bond to spectators, and not if one of its ligands is their like. Any other bond to one counts as another species, and so as another step. Whether such a layer would form, or last at a process's temperature, isn't tested here.", "the_layer_alone_in_rev-vdW-DF2": {"copies_by_their_bonds": {"Cl to 1 Al and 1 Rh": 4, "Cl to 1 Al and 2 Rh": 2}}, "known_errors": ["Against 9 binding energies of H, O and small molecules on Ru, Rh and Ir, derived from measurements, the mean absolute error was 0.33 eV (29% of the mean size) in rev-vdW-DF2, 0.49 (43%) in r²SCAN+rVV10, 0.33 (29%) in optB88-vdW and 0.29 (25%) in RPBE. In rev-vdW-DF2, all of them were too strong. RPBE's error is mostly that of NH₃ and two alkanes, which it binds too weakly or not at all. In rev-vdW-DF2, 7 differences between them of over 0.2 eV (0.61 on average) were 25% off, and 100% had the right sign. So rev-vdW-DF2 missed our pass mark (0.2 eV and 25%, with differences under 50% off and 85% right in sign). Trends between faces are barely tested. No measured case had a halogen, a precursor or a large ligand, or was on Mo or a compound.", "In all 26 whole reactions that were checked against tabulated enthalpies (of metal halides, carbonyls and RuO₄), all four methods put the way from the gaseous precursor to the film too far uphill, by a mean 1.6 to 1.9 eV a molecule (47% to 57% of the mean size). Their spread doesn't show this error, and how it's shared among the steps is unknown.", "That check is of clean faces. Among spectators only two values were checked, water's binding among O on Ru and CO's barrier to burning among O on Rh (with 0.44 of a layer, against the measured 0.5), and the mean absolute error was 0.18 eV (20% of the mean size) in rev-vdW-DF2, 0.33 (37%) in r²SCAN+rVV10, 0.18 (21%) in optB88-vdW and 0.27 (30%) in RPBE. These are too few for a pass.", "A lower arrangement may exist. A fragment that is no step's reactant has seldom had such a start.", "Of 161 random states and tops on covered faces, a search twice as long from another seed found one lower by over 0.1 eV for 29 (18%), by 1.12 eV at most, and only a higher one for 25. It found one for 1 of the 2 that had none.", "In 14 random cases with no spin in the narrower cells, VASP's r²SCAN+rVV10 gave the saddles' heights over their two ends within 0.008 eV of this program's on average (1.0% of their mean size), and 0.04 eV at worst."], "search": "The learned potential PET-MAD relaxed 72 starts, and then 32 changes to the lowest. Another learned potential relaxed the lowest again. DFT relaxed 5 of the proposed structures.", "reaction": "Al(solid) + 2 CH4(g) → Al(CH3)2* + H2(g)", "its_energy_eV": {"covered": {"rev-vdW-DF2": -0.2, "r²SCAN+rVV10": -0.3, "optB88-vdW": -0.32, "RPBE": 0.9, "range": "1.22 eV, 284% of their mean size (0.12 eV without RPBE)", "signs": "differ, but only by RPBE's"}, "clean": {"rev-vdW-DF2": -0.13, "r²SCAN+rVV10": -0.23, "optB88-vdW": -0.2, "RPBE": 0.62}}, "rise_from_the_clean_face_eV": {"rev-vdW-DF2": -0.08, "r²SCAN+rVV10": -0.08, "optB88-vdW": -0.13, "RPBE": 0.28, "range": "0.41 eV, 288% of their mean size (0.05 eV without RPBE)", "signs": "differ, but only by RPBE's"}, "in_rev-vdW-DF2": {"bonded": "Al to 2 Al and 2 Rh; C to 1 Rh; Al to a spectator's Cl", "bonded_on_the_clean_face": "Al to 2 Al and 2 Rh; C to 1 Rh", "bonds_to_the_slab_Å": {"Al1–Rh(s)": [2.59, 2.62], "Al1–Al(s)": [2.88, 3.05], "C2–Rh(s)": [2.3]}, "own_bonds_Å": {"Al1–C2": 2.14, "C2–H3": 1.09, "C2–H4": 1.1, "C2–H5": 1.11, "Al1–C6": 1.96, "C6–H7": 1.1, "C6–H8": 1.1, "C6–H9": 1.1}, "bader_charge_e": 1.03, "bader_charges_e": {"Al1": 2.13, "C2": -0.56, "H3": 0.08, "H4": 0.04, "H5": 0.01, "C6": -0.7, "H7": 0.01, "H8": 0.02, "H9": 0.0}, "work_function_eV": {"the_layer_alone": 5.65, "with_it": 5.32}, "wavenumbers_cm-1": "108 132 148 174 193 210 242 256 306 415 585 628 678 682 730 1182 1197 1377 1394 1405 1430 2856 2942 2992 3016 3032 3062", "to_the_nearest_spectators_Å": ["Al1–Cl(l) 2.31", "H3–Cl(l) 2.49", "H4–Cl(l) 2.82"], "structure_Å": "Al1 0.00 0.00 2.02; C2 -1.47 -1.54 2.20; H3 -1.95 -2.52 2.09; H4 -2.21 -0.87 2.65; H5 -0.69 -1.77 2.96; C6 -0.26 1.17 3.57; H7 0.60 1.06 4.24; H8 -0.35 2.23 3.30; H9 -1.17 0.89 4.13; Al(s) -1.80 1.20 -0.13; Al(s) 1.67 -1.27 0.04; Rh(s) 0.72 1.21 -0.20; Rh(s) -1.00 -1.25 -0.02; Cl(l) 1.89 -1.25 2.46; Cl(l) -2.09 -5.00 1.89; Cl(l) -4.86 -1.42 1.87"}, "run_times": ["a search for a fragment's layers with the learned potential PET-MAD (80 atoms): 2,173 s on 16 vCPUs (AMD EPYC).", "anneals by molecular dynamics, and relaxations with a learned potential, and not DFT (70 atoms): 98 s on one shared H100.", "relaxations with a learned potential, and not DFT, 2 runs (70 to 79 atoms): 1 s each on one shared H100.", "rev-vdW-DF2 relaxation of a slab in our DFT code, 10 runs (70 to 79 atoms): 57 to 180 s each on 16 vCPUs (AMD EPYC, Intel Xeon).", "rev-vdW-DF2 single point on a slab in our DFT code, with a search for lower electronic states, 4 runs (70 to 79 atoms): 27 to 314 s each on 16 vCPUs (AMD EPYC, Intel Xeon).", "a search for a fragment's poses with the learned potential PET-MAD (73 atoms): 666 s on 16 vCPUs (Intel Xeon).", "a search for a fragment's poses among spectators with the learned potential PET-MAD (79 atoms): 256 s on 16 vCPUs (AMD EPYC).", "r²SCAN+rVV10 single point on a slab in our DFT code, with a search for lower electronic states, 2 runs (70 to 79 atoms): 104 to 138 s each on 16 vCPUs (AMD EPYC, Intel Xeon).", "optB88-vdW single point on a slab in our DFT code, with a search for lower electronic states, 2 runs (70 to 79 atoms): 39 to 83 s each on 16 vCPUs (Intel Xeon).", "RPBE single point on a slab in our DFT code, with a search for lower electronic states, 2 runs (70 to 79 atoms): 34 to 68 s each on 16 vCPUs (AMD EPYC, Intel Xeon).", "rev-vdW-DF2 force constants of an adsorbate by finite differences in our DFT code, 2 runs (79 atoms): 662 to 754 s each on 16 vCPUs (Intel Xeon)."]}